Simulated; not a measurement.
{"formula": "Sr2AgAu", "space_group": "P2_1/m", "property": "relaxed structure and formation energy", "method": {"name": "r²SCAN", "program": "dft", "known_error": "On alloys and other crystals with few anions or none in our tests, it missed measured formation enthalpies by 0.05 eV per atom and volumes by 1.5% on average. Its competing phases and elements may have used any of our builds. Put on one zero, their energies agreed within 0.13 meV per atom in nine of ten, but about one magnetic run in fifty ended in another state."}, "notes": ["A learned potential took the relaxation's first steps, and DFT finished it. No distortion of lower symmetry was looked for, except any that an order of spins or orbitals brings, so the crystal may be unstable against one.", "The values with spin–orbit coupling rest on a further run, with no atom moved. All the others leave it out.", "The hull is built from a list of measured and predicted phases of these elements, in the same method. Most of those were relaxed by a learned potential and then loosely by DFT, which in a few left the potential's cell as it was.", "In our tests the cohesive energies of 22 transition metals missed by 0.4 eV per atom on average, and a compound carries its elements' errors in proportion.", "The states at the Fermi level are averaged over about 0.1 eV.", "A label such as Sr1 counts that element's sites, in the structure's order.", "The formation energy is relative to fcc Sr (ferromagnetic in r²SCAN, unlike the real metal; the moments lower that metal by about 8 meV per Sr atom), fcc Ag and fcc Au."], "values": {"formation_energy_eV_per_atom": -0.558, "energy_above_hull_meV_per_atom": 0, "cohesive_energy_eV_per_atom": 3.03, "band_gap_eV": 0.0, "states_at_fermi_level_per_eV_per_atom": 0.61, "unenhanced_sommerfeld_coefficient_mJ_per_K2_per_mol_of_atoms": 1.45, "density_g_per_cm3": 6.55, "volume_Å3_per_atom": 30.4, "magnetic_order": "none", "formation_energy_with_spin_orbit_eV_per_atom": -0.559, "band_gap_with_spin_orbit_eV": 0.0, "states_at_fermi_level_with_spin_orbit_per_eV_per_atom": 0.62, "dimensions_of_bonding": 3, "is_polar": false, "nearest_neighbours_Å": {"Ag–Au": 2.91, "Sr–Ag": 3.29, "Sr–Au": 3.3}, "neighbours": {"Sr1": "4 Au (2 at 3.30, 1 at 3.34 and 1 at 3.38 Å), 3 Ag (1 at 3.31 and 2 at 3.33 Å) and 6 Sr (2 at 4.07, 2 at 4.09 and 2 at 4.14 Å)", "Sr2": "4 Ag (1 at 3.29, 2 at 3.33 and 1 at 3.40 Å), 3 Au (2 at 3.30 and 1 at 3.31 Å) and 8 Sr at 4.00 to 4.44 Å", "Ag": "2 Au at 2.91 Å (108° apart) and 7 Sr at 3.29 to 3.40 Å", "Au": "2 Ag at 2.91 Å (108° apart) and 7 Sr at 3.30 to 3.38 Å"}, "lowest_mixture_of_other_formulas": [{"formula": "Sr4Ag3Au", "space_group": "Pmm2", "share_of_atoms": 0.667, "formation_energy_eV_per_atom": -0.423, "structure_is_from": "OQMD"}, {"formula": "SrAu", "space_group": "P2_1/m", "share_of_atoms": 0.333, "formation_energy_eV_per_atom": -0.822, "structure_is_from": "the Materials Project"}], "energy_above_that_mixture_meV_per_atom": -3}, "structure": {"cell": {"a": 6.271, "b": 4.728, "c": 8.759, "beta": 110.5}, "sites": [["Sr", "2e", 0.2182, 0.25, 0.4331], ["Sr", "2e", 0.2254, 0.25, 0.9277], ["Ag", "2e", 0.647, 0.25, 0.7858], ["Au", "2e", 0.6433, 0.25, 0.2867]], "relaxed_in": "r²SCAN", "before_relaxation": {"source": "a calculated one from the Alexandria database", "space_group": "P2_1/m", "cell": {"a": 6.31, "b": 4.867, "c": 8.595, "beta": 110.07}, "sites": [["Sr", "2e", 0.2179, 0.25, 0.433], ["Sr", "2e", 0.2264, 0.25, 0.9278], ["Ag", "2e", 0.6518, 0.25, 0.7868], ["Au", "2e", 0.6454, 0.25, 0.2877]]}}, "notes_on_the_results": {"notes": ["Another structure of this formula, one from OQMD in space group Pmc2_1, lies 1 meV per atom below the crystal, which counts as a tie, and has nearly the same volume.", "The relaxed crystal is itself among the listed phases, one from Alexandria.", "No lower state came from starting with parallel or opposed spins."]}, "run_times": {"relaxation_and_ground_state": ["The learned potential PET-MAD, first guess at the structure, which DFT may not use (8 atoms): 15 s on 4 vCPUs (Intel Xeon).", "r²SCAN single point, 4 runs (8 atoms): from 18 s (150 k-points, light settings) to 26 s (144 k-points, light settings) on 4 vCPUs (Intel Xeon), summing to 94 s.", "r²SCAN single point, 9 runs: from 5 s (8 atoms, 150 k-points, spin-polarised, light settings) to 23 s (16 atoms, 72 k-points, spin-polarised, light settings) on 16 vCPUs, summing to 1.9 min.", "r²SCAN relaxation (8 atoms, 160 k-points, 5 steps): 13 s on 16 vCPUs (Intel Xeon).", "r²SCAN single point with band energies (8 atoms, 210 k-points, bands at 272 k-points): 21 s on 16 vCPUs (Intel Xeon).", "r²SCAN single point with density of states (8 atoms, 80 k-points, 640-point k-mesh for the density of states): 13 s on 16 vCPUs (Intel Xeon).", "r²SCAN+SOC single point with density of states (8 atoms, 80 k-points, 640-point k-mesh for the density of states): 80 s on 16 vCPUs (Intel Xeon).", "Together these used 71 vCPU-minutes."]}}